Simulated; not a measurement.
{"material": "amorphous SiO₂/largely crystalline HfO₂ with an oxide layer of 50% La and 50% Tm", "family": "dipole layers between amorphous silica and largely crystalline hafnia", "design": {"dopant": "La", "codopant": "Tm", "share": 50}, "added_cations_1e14_per_cm2": {"La": 3.63, "Tm": 3.63}, "method": "Learned potentials made this structure. NEP89 quenched the two films, and PET-MAD relaxed them, and then, with every mass set to 25 u, melted the middle of the stack at 5000 K, held it at 3200 K for 4.5 ps, cooled it to 1400 K in 9 ps and then to 100 K, and relaxed it. r²SCAN in our DFT code at 500 eV (PAW, Γ point, dipole correction) then relaxed it for up to 12 steps, towards 0.12 eV/Å. Atoms tagged 0 stayed where the potentials put them, and those tagged 2 moved as one body. The undoped stacks' and crystalline oxides' values were calculated beforehand in our DFT code, with the same PAW files. A threshold shift is the vacuum step of a blank, which is the same stack with a layer of HfO₂, less this stack's. The learned potential is poor for open 4f shells, so it melted Lu in place of Tm, and only the DFT relaxation tells the two apart. There Tm is trivalent, with its 4f electrons held in the core, so their levels are left out of the gap.", "check_against_measurements": "This method missed its check: for six elements, differences between mean shifts were 0.32 V off, where 0.25 was allowed and predicting no change gives 0.44. That supports a large change's direction, and not its size. The other quantities are unchecked. No measured shift was compared for Tm.", "limits": "There is no silicon channel, gate metal or fixed charge, and the layer was put at the interface by hand. The potentials have no explicit long-range electrostatics. PET-MAD's energies favour large dipoles more than r²SCAN's do, so it probably exaggerates differences between layers. The slab's free faces can set its gap. The melt's height is fixed by an assumed volume for each oxide, which the added thickness mostly repeats.", "note": "This is one small glass. Its step scatters from glass to glass by 0.6 to 1.2 V, depending on the layer, so only the mean of many is a prediction. A state's shares are as our DFT code divides it among the atoms, and another division would give other shares.", "caution": "Some of these results are doubtful; see the notes after them.", "zero_of_the_shifts": "The blank only adds HfO₂ to HfO₂, which should shift nothing, yet its vacuum step lies 0.26 ± 0.05 V from that of the stack with no layer, for an unknown cause. So the zero of these shifts is unsure by about that much, and those from the blank were mostly more negative than the measured ones.", "threshold_shift_of_all_cells_V": {"mean": -0.441, "standard_error": 0.075, "cells": 128, "mean_from_the_stack_with_no_layer": -0.177}, "r2SCAN": {"vacuum_step_hafnia_less_silica_eV": -0.63, "slab_gap_eV": 3.805, "highest_filled_state_shares": {"O": 0.93, "Si": 0.01, "Hf": 0.02, "La": 0.01, "Tm": 0.03}, "lowest_empty_state_shares": {"O": 0.4, "Si": 0.0, "Hf": 0.6, "La": 0.0, "Tm": 0.0}, "threshold_shift_V": -0.793, "largest_force_left_eV_per_angstrom": 0.553, "dopants": {"La": {"effective_coordination_number": 4.4, "oxygen_bond_angstrom": 2.383, "share_of_its_oxygens_on_Si": 0.47, "share_of_its_oxygens_on_Hf": 0.59}, "Tm": {"effective_coordination_number": 5.27, "oxygen_bond_angstrom": 2.233, "share_of_its_oxygens_on_Si": 0.37, "share_of_its_oxygens_on_Hf": 0.63}}, "Si_O_Si_bridges": 42, "oxygens_on_one_Si": 12, "O_O_bonds": 0}, "structure_from_the_learned_potentials": {"cell_angstrom": [10.5, 10.5, 29.0], "elements": "O O Si O O O O O O Si Si O Si Si Si O O O Si O O O Si O O O Si Si O O Si O O O Si O Si O O Si O O O O O Si O Si O Si Si O O Si Si Si O O O O O Si O O O O Si Si O O O O Hf Hf O Hf O O Hf O Hf O O Hf Hf O Hf O Hf O O O O O O Hf O O O O O Hf O Hf O O Hf Hf O O Hf O O O O O O O O O Hf O O O O Hf O O Hf Hf Hf O O Hf O Hf Hf O O O O O Hf O La O O O O O O O La Tm O Tm O O La Tm La Tm O O", "tags": "10000100011111010100010000011110100100011101110110011100100100010010101011121212111122212122221111112211112121212221212212112212111122222222112211111111111111111111", "positions_angstrom": [[5.27, 4.569, 10.057], [2.27, 1.735, 8.279], [4.449, 5.534, 6.081], [8.019, 7.15, 5.089], [8.524, 3.012, 6.313], [8.53, 4.469, 10.835], [5.318, 6.712, 5.34], [0.569, 9.319, 8.529], [6.514, 10.289, 7.579], [2.965, 0.783, 9.427], [0.112, 7.186, 12.317], [5.823, 8.619, 9.599], [4.513, 2.619, 16.127], [2.297, 1.105, 12.383], [6.81, 8.898, 8.396], [2.924, 2.881, 16.02], [5.598, 1.404, 5.716], [8.333, 9.092, 9.069], [6.651, 0.181, 5.981], [6.735, 7.722, 7.287], [9.37, 0.597, 7.732], [6.354, 1.391, 11.907], [8.494, 4.187, 7.426], [1.124, 5.967, 8.204], [9.398, 8.479, 6.78], [2.342, 7.92, 7.058], [1.857, 1.486, 6.691], [9.724, 3.658, 10.071], [4.457, 1.209, 9.929], [1.067, 6.64, 13.499], [10.23, 2.444, 12.514], [7.057, 4.287, 8.126], [4.265, 4.766, 12.444], [2.818, 5.676, 5.987], [5.484, 4.293, 8.471], [5.433, 3.563, 15.088], [4.62, 2.615, 6.214], [8.17, 0.663, 5.544], [8.886, 5.684, 7.01], [5.506, 8.374, 11.177], [2.057, 0.084, 13.554], [6.815, 8.262, 12.062], [1.88, 10.378, 6.459], [4.631, 7.028, 11.315], [0.648, 4.37, 10.285], [1.337, 5.762, 9.83], [4.791, 5.529, 7.677], [4.245, 5.475, 11.002], [4.69, 9.715, 11.647], [1.972, 9.331, 7.693], [1.638, 6.504, 6.738], [9.797, 2.25, 10.925], [4.636, 1.038, 15.651], [8.624, 4.888, 12.444], [9.27, 1.555, 6.409], [6.573, 7.714, 5.667], [0.706, 6.912, 10.781], [0.367, 1.914, 6.132], [4.869, 4.063, 5.482], [9.416, 1.309, 13.334], [4.868, 2.918, 7.815], [9.285, 6.987, 6.127], [3.149, 9.836, 8.685], [9.816, 3.913, 13.06], [9.59, 3.572, 8.454], [6.321, 9.27, 5.194], [4.94, 0.804, 11.44], [9.541, 9.507, 8.036], [2.082, 0.69, 10.8], [3.066, 2.214, 5.894], [2.898, 5.555, 10.134], [0.346, 6.641, 5.736], [4.912, 4.209, 19.776], [6.844, 1.824, 18.309], [6.72, 5.735, 20.179], [3.228, 0.722, 22.374], [6.698, 3.193, 19.859], [8.478, 9.814, 21.895], [5.135, 9.705, 19.686], [6.726, 7.408, 23.908], [1.41, 9.799, 19.708], [3.193, 3.165, 19.721], [5.223, 2.886, 17.604], [9.066, 0.798, 15.299], [10.227, 5.969, 22.385], [3.224, 4.595, 23.859], [8.481, 3.305, 23.482], [10.266, 0.51, 20.282], [4.979, 8.556, 23.479], [0.089, 7.205, 16.653], [1.479, 7.086, 22.093], [4.976, 1.84, 22.088], [4.978, 7.088, 22.09], [3.226, 9.846, 23.842], [6.698, 0.563, 20.234], [8.44, 9.803, 19.821], [6.908, 8.491, 19.732], [10.46, 2.002, 16.116], [3.067, 6.473, 16.222], [8.506, 6.14, 18.346], [10.226, 7.408, 23.908], [3.228, 5.969, 22.385], [3.289, 10.471, 20.173], [1.575, 4.27, 19.885], [3.886, 1.646, 12.427], [10.238, 5.746, 20.285], [6.727, 5.972, 22.382], [6.132, 10.03, 15.994], [10.232, 2.155, 23.902], [4.863, 8.763, 15.235], [8.478, 8.559, 23.48], [5.633, 0.123, 17.966], [8.483, 4.564, 21.902], [1.482, 1.839, 22.083], [1.473, 9.811, 21.895], [4.966, 5.525, 18.282], [6.73, 9.851, 23.851], [10.294, 3.336, 19.621], [4.983, 9.812, 21.896], [10.232, 4.598, 23.86], [10.494, 6.918, 18.58], [3.228, 2.152, 23.908], [9.081, 5.626, 15.294], [1.861, 7.978, 18.921], [4.973, 4.562, 21.903], [4.977, 3.305, 23.484], [8.523, 0.597, 18.298], [6.728, 4.598, 23.853], [8.422, 4.524, 19.67], [3.231, 6.633, 18.202], [6.552, 6.984, 18.285], [4.671, 8.072, 18.551], [8.476, 7.088, 22.091], [10.23, 0.72, 22.375], [6.728, 2.158, 23.904], [1.478, 8.555, 23.48], [6.728, 0.722, 22.377], [3.23, 7.406, 23.911], [10.227, 9.849, 23.85], [8.479, 1.839, 22.089], [6.425, 6.198, 16.269], [3.209, 5.724, 20.226], [1.48, 3.304, 23.481], [1.478, 4.56, 21.9], [8.324, 9.907, 12.122], [7.318, 1.421, 16.164], [9.99, 8.622, 19.46], [7.269, 4.523, 13.247], [8.203, 3.444, 17.84], [7.322, 8.546, 17.014], [9.152, 6.395, 12.47], [1.453, 5.382, 18.191], [0.865, 5.349, 15.389], [8.864, 7.936, 15.631], [1.331, 2.394, 12.66], [5.582, 3.24, 13.008], [1.403, 0.419, 18.096], [10.11, 9.745, 15.72], [4.714, 6.679, 14.73], [7.499, 4.455, 15.936], [2.087, 0.586, 15.79], [10.258, 1.765, 18.252], [7.686, 9.771, 14.547], [10.141, 8.724, 12.405]]}, "structure_after_r2SCAN": {"cell_angstrom": [10.5, 10.5, 29.0], "elements": "O O Si O O O O O O Si Si O Si Si Si O O O Si O O O Si O O O Si Si O O Si O O O Si O Si O O Si O O O O O Si O Si O Si Si O O Si Si Si O O O O O Si O O O O Si Si O O O O Hf Hf O Hf O O Hf O Hf O O Hf Hf O Hf O Hf O O O O O O Hf O O O O O Hf O Hf O O Hf Hf O O Hf O O O O O O O O O Hf O O O O Hf O O Hf Hf Hf O O Hf O Hf Hf O O O O O Hf O La O O O O O O O La Tm O Tm O O La Tm La Tm O O", "tags": "10000100011111010100010000011110100100011101110110011100100100010010101011121212111122212122221111112211112121212221212212112212111122222222112211111111111111111111", "positions_angstrom": [[5.21, 4.564, 10.034], [2.27, 1.735, 8.279], [4.449, 5.534, 6.081], [8.019, 7.15, 5.089], [8.524, 3.012, 6.313], [8.432, 4.11, 10.802], [5.318, 6.712, 5.34], [0.569, 9.319, 8.529], [6.514, 10.289, 7.579], [3.029, 0.795, 9.377], [0.028, 7.044, 12.24], [5.849, 8.534, 9.59], [4.585, 3.199, 15.946], [2.424, 1.038, 12.28], [6.81, 8.898, 8.396], [2.986, 3.36, 15.931], [5.598, 1.404, 5.716], [8.332, 9.102, 9.069], [6.651, 0.181, 5.981], [6.735, 7.722, 7.287], [9.37, 0.597, 7.732], [6.455, 1.269, 11.852], [8.494, 4.187, 7.426], [1.124, 5.967, 8.204], [9.398, 8.479, 6.78], [2.342, 7.92, 7.058], [1.857, 1.486, 6.691], [9.775, 3.594, 10.048], [4.54, 1.191, 9.834], [1.203, 6.393, 13.101], [10.446, 2.392, 12.413], [7.057, 4.287, 8.126], [4.28, 4.659, 12.439], [2.818, 5.676, 5.987], [5.484, 4.293, 8.471], [5.428, 4.249, 15.016], [4.62, 2.615, 6.214], [8.17, 0.663, 5.544], [8.886, 5.684, 7.01], [5.536, 8.35, 11.175], [2.209, -0.087, 13.352], [6.815, 8.336, 12.116], [1.88, 10.378, 6.459], [4.726, 6.966, 11.406], [0.554, 4.526, 10.324], [1.293, 5.88, 9.847], [4.791, 5.529, 7.677], [4.224, 5.429, 11.04], [4.666, 9.69, 11.525], [1.972, 9.331, 7.693], [1.638, 6.504, 6.738], [10.119, 2.177, 10.805], [4.826, 1.775, 15.067], [8.651, 4.687, 12.337], [9.27, 1.555, 6.409], [6.573, 7.714, 5.667], [0.6, 7.116, 10.65], [0.367, 1.914, 6.132], [4.869, 4.063, 5.482], [9.649, 1.224, 13.166], [4.868, 2.918, 7.815], [9.285, 6.987, 6.127], [3.149, 9.836, 8.685], [9.918, 3.818, 12.933], [9.59, 3.572, 8.454], [6.321, 9.27, 5.194], [5.032, 0.766, 11.336], [9.541, 9.507, 8.036], [2.124, 0.715, 10.716], [3.066, 2.214, 5.894], [2.846, 5.662, 10.227], [0.346, 6.641, 5.736], [5.248, 4.634, 19.244], [7.104, 2.237, 17.867], [7.022, 6.17, 19.668], [3.546, 1.164, 21.834], [7.027, 3.629, 19.404], [8.795, 10.256, 21.356], [5.422, 10.095, 19.18], [7.044, 7.851, 23.369], [1.701, 10.18, 19.198], [3.51, 3.585, 19.345], [5.376, 3.271, 17.394], [9.196, 1.024, 15.19], [10.545, 6.412, 21.846], [3.541, 5.038, 23.319], [8.799, 3.747, 22.942], [10.528, 0.934, 19.734], [5.297, 8.999, 22.94], [0.342, 7.414, 16.091], [1.797, 7.528, 21.553], [5.294, 2.283, 21.549], [5.296, 7.53, 21.551], [3.543, 10.288, 23.302], [7.034, 0.982, 19.673], [8.745, 10.199, 19.262], [7.214, 8.912, 19.233], [10.691, 2.319, 15.674], [3.358, 6.73, 15.733], [8.803, 6.556, 17.825], [10.544, 7.85, 23.368], [3.546, 6.411, 21.846], [3.582, 10.853, 19.651], [1.914, 4.694, 19.38], [3.985, 1.614, 12.302], [10.552, 6.21, 19.754], [7.045, 6.414, 21.843], [6.251, 10.391, 15.594], [10.549, 2.598, 23.362], [4.998, 9.156, 14.897], [8.796, 9.002, 22.941], [5.779, 0.596, 17.484], [8.8, 5.006, 21.363], [1.8, 2.282, 21.544], [1.791, 10.254, 21.355], [5.328, 5.948, 17.71], [7.048, 10.294, 23.312], [10.62, 3.782, 19.207], [5.301, 10.255, 21.356], [10.55, 5.04, 23.32], [10.817, 7.331, 18.021], [3.546, 2.594, 23.369], [9.384, 5.715, 14.849], [2.164, 8.421, 18.299], [5.291, 5.004, 21.363], [5.295, 3.747, 22.944], [8.802, 0.971, 17.646], [7.046, 5.041, 23.314], [8.742, 4.974, 19.185], [3.558, 7.033, 17.679], [6.874, 7.427, 17.753], [4.968, 8.487, 18.048], [8.794, 7.531, 21.552], [10.547, 1.163, 21.836], [7.045, 2.6, 23.365], [1.796, 8.998, 22.94], [7.045, 1.165, 21.837], [3.548, 7.848, 23.372], [10.545, 10.292, 23.311], [8.797, 2.282, 21.549], [6.92, 6.708, 15.685], [3.541, 6.166, 19.673], [1.798, 3.747, 22.942], [1.796, 5.003, 21.361], [8.415, 10.002, 12.015], [7.419, 2.002, 15.722], [10.3, 9.042, 18.908], [7.352, 4.361, 13.235], [8.574, 3.775, 17.446], [7.525, 9.036, 16.561], [9.129, 6.182, 12.096], [1.767, 5.789, 17.692], [1.182, 5.376, 15.119], [9.105, 8.092, 15.067], [1.535, 2.351, 12.716], [5.539, 3.089, 13.213], [1.681, 0.857, 17.647], [10.216, 9.978, 15.564], [5.032, 6.929, 14.287], [7.741, 4.718, 15.545], [2.223, 0.982, 15.417], [10.518, 2.217, 17.851], [7.782, 10.196, 14.214], [9.898, 8.411, 12.855]]}, "notes_on_the_results": {"known_limit": "Where our DFT code holds a lanthanide's 4f shell in the core, it uses pslibrary's PAW files with an added f projector. That projector was set by agreement with VASP, so a repeat in VASP isn't wholly independent. "}, "run_times": ["melt and quench of 2 cells with the learned potential PET-MAD, 64 runs (164 atoms): 2,121 to 5,505 s each on 4 vCPUs (AMD EPYC, Intel Xeon).", "r²SCAN relaxation in our DFT code, 128 runs (164 atoms): 119 to 1,366 s each on 16 vCPUs (AMD EPYC, Intel Xeon).", "HSE06 single point in our DFT code, 4 runs (164 atoms): 464 to 1,400 s each on 16 vCPUs (AMD EPYC, Intel Xeon)."]}